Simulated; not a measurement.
{"formula": "BaC2O2N2", "space_group": "R-3c", "property": "effective masses", "method": {"name": "r²SCAN without spin–orbit coupling or phonons, as the bare bands' conductivity masses, averaged over each edge's carriers at 300 K", "program": "The DFT code and BoltzTraP2 26.3.1"}, "notes": ["A carrier's mass is the harmonic mean over directions.", "The distance to the next band is the least at one k-point, among the states within 0.1 eV of the edge.", "Coordinates of k are in the reciprocal axes of the conventional cell.", "The remaining notes are on the crystal's structure and ground state.", "The gap in r²SCAN is typically 20 to 30% too narrow, by our tests."], "caution": "Some of these results are doubtful; see the notes after them.", "values": {"electron_mass_mₑ": 3.2, "electron_masses_by_direction_mₑ": {"in the ab plane": 3.5, "along c": 2.6}, "electron_density_of_states_mass_mₑ": 5.4, "effective_density_of_conduction_states_at_300_K_per_cm3": 3.2e+20, "conduction_bottom_at": "zone-boundary point k = (0, 0.5, 1)", "distance_to_the_next_conduction_band_eV": 0.0, "hole_mass_mₑ": 15, "hole_masses_by_direction_mₑ": {"in the ab plane": 11, "along c": 45}, "hole_density_of_states_mass_mₑ": 19, "effective_density_of_valence_states_at_300_K_per_cm3": 2e+21, "valence_top_at": "near k = (0.3, 0.3, 0)", "distance_to_the_next_valence_band_eV": 0.0}, "structure": {"cell": {"a": 7.101, "c": 40.674}, "sites": [["Ba", "6a", 0, 0, 0.25], ["Ba", "12c", 0, 0, 0.1498], ["C", "36f", 0.038, 0.2023, 0.4621], ["O", "36f", 0.0068, 0.2685, 0.703], ["N", "36f", 0.0391, 0.2107, 0.5385]], "relaxed_in": "r²SCAN", "starting_structure": "a calculated one from the Materials Project"}, "ground_state": {"method": "r²SCAN", "program": "dft", "energy_above_hull_meV_per_atom": 0, "magnetic_order": "none"}, "notes_on_the_results": {"notes": ["A check of the slopes at some points suggests that the interpolation makes the electrons about 8% too heavy.", "The remaining notes are on the crystal's structure and ground state.", "An estimate puts this formula's other structure higher. It rests on a stored DFT result in the DFT code's r²SCAN+rVV10, shifted by a fit to the scale of the DFT code's r²SCAN. Only the shift depends on a structure that a learned potential relaxed."], "on_the_method": {"known_error": "We have no test on bands as narrow as its electrons' and holes', whose masses depend strongly on the functional, and whose real carriers often hop as small polarons."}}, "run_times": {"this_property": ["r²SCAN single point with band energies, 6 runs (42 atoms, 25 k-points): from 9 s (bands at 22 k-points) to 1.9 min (bands at 320 k-points) on 16 vCPUs, summing to 5.2 min.", "r²SCAN single point with band energies (42 atoms, 25 k-points, bands at 1 k-point): 11 s on 4 vCPUs (AMD EPYC).", "BoltzTraP2, band interpolation and Boltzmann transport (42 atoms, 24 bands, 281 irreducible k-points): 13 s on 4 vCPUs (AMD EPYC).", "Together these used 84 vCPU-minutes."]}}